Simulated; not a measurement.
{"series": "decomposition of an adsorbed fragment, as the crystal changes (reaction: BCl* → B* + Cl*; face: (001)-2×1; cover of the other sites: none; strain: that of growth on Si; bridging neighbouring atoms of two dimers in one row (Si and Si))", "what_changes": "the crystal", "about": "These values are gathered from the members' own records, and the series may have further members that aren't given here. A pair of members is compared in the methods that have both. The methods disagree on it if two put it in opposite orders, each by more than any stated margin, and it's otherwise too close to tell if one is within that margin. Signs are counted likewise. A percentage is null where the mean size is within the margin. Agreement between methods doesn't show that they're right.", "quantities": [{"quantity": "the barrier from the lowest earlier minimum on the surface to the saddle, in eV", "methods_and_checks": ["Plane-wave PAW DFT on slabs in the DFT code, with no zero-point terms. A learned potential proposed the structures, r²SCAN+rVV10 converged them, and any other method is a single point on those. This sort of step missed our check against measurements. Against a barrier that we estimated from the measured lifetime of SiH₃ on Si(001) and an assumed prefactor, with zero-point terms added and the lowest of our mechanisms, r²SCAN+rVV10 was 0.34 eV too low (36% of its size). On the same structures the error was 0.34 eV (37%) in HSE06-D3(BJ), 0.53 eV (56%) in rev-vdW-DF2, 0.40 eV (43%) in RPBE. RPBE has no dispersion term, so can put a state that dispersion binds, as it does a large adsorbed molecule, far too high. The methods' agreement is therefore also counted without it."], "members": [{"member": "Si", "note": "Its own record lists a doubt.", "r²SCAN+rVV10": 1.39, "HSE06-D3(BJ)": 1.47, "rev-vdW-DF2": 1.09, "RPBE": 1.07}, {"member": "Si₀.₅Ge₀.₅", "note": "Its own record lists a doubt.", "r²SCAN+rVV10": 1.39, "HSE06-D3(BJ)": 1.51, "rev-vdW-DF2": 1.32, "RPBE": 1.29}], "agreement": {"margin": 0.03, "all methods but RPBE": {"on_each_member's_sign": {"agree": 2, "disagree": 0}, "on_each_pair's_order": {"agree": 0, "disagree": 0, "too_close_to_tell": 1}}, "all methods": {"on_each_member's_sign": {"agree": 2, "disagree": 0}, "on_each_pair's_order": {"agree": 0, "disagree": 0, "too_close_to_tell": 1}}, "HSE06-D3(BJ) against r²SCAN+rVV10": {"on_each_member's_sign": {"agree": 2, "disagree": 0}, "on_each_pair's_order": {"agree": 0, "disagree": 0, "too_close_to_tell": 1}, "mean_difference": 0.1, "mean_absolute_difference_as_percent_of_the_mean_size": 7.2, "mean_absolute_difference_in_changes_between_members_as_percent_of_their_mean_size": null}, "rev-vdW-DF2 against r²SCAN+rVV10": {"on_each_member's_sign": {"agree": 2, "disagree": 0}, "on_each_pair's_order": {"agree": 0, "disagree": 0, "too_close_to_tell": 1}, "mean_difference": -0.185, "mean_absolute_difference_as_percent_of_the_mean_size": 13.3, "mean_absolute_difference_in_changes_between_members_as_percent_of_their_mean_size": null}, "RPBE against r²SCAN+rVV10": {"on_each_member's_sign": {"agree": 2, "disagree": 0}, "on_each_pair's_order": {"agree": 0, "disagree": 0, "too_close_to_tell": 1}, "mean_difference": -0.21, "mean_absolute_difference_as_percent_of_the_mean_size": 15.1, "mean_absolute_difference_in_changes_between_members_as_percent_of_their_mean_size": null}}}, {"quantity": "the largest rise on the whole way from the reactants to the products, any desorption included, in eV", "methods_and_checks": ["Plane-wave PAW DFT on slabs in the DFT code, with no zero-point terms. A learned potential proposed the structures, r²SCAN+rVV10 converged them, and any other method is a single point on those. This sort of step missed our check against measurements. Against a barrier that we estimated from the measured lifetime of SiH₃ on Si(001) and an assumed prefactor, with zero-point terms added and the lowest of our mechanisms, r²SCAN+rVV10 was 0.34 eV too low (36% of its size). On the same structures the error was 0.34 eV (37%) in HSE06-D3(BJ), 0.53 eV (56%) in rev-vdW-DF2, 0.40 eV (43%) in RPBE. RPBE has no dispersion term, so can put a state that dispersion binds, as it does a large adsorbed molecule, far too high. The methods' agreement is therefore also counted without it."], "members": [{"member": "Si", "note": "Its own record lists a doubt.", "r²SCAN+rVV10": 1.39, "HSE06-D3(BJ)": 1.47, "rev-vdW-DF2": 1.09, "RPBE": 1.07}, {"member": "Si₀.₅Ge₀.₅", "note": "Its own record lists a doubt.", "r²SCAN+rVV10": 1.39, "HSE06-D3(BJ)": 1.51, "rev-vdW-DF2": 1.32, "RPBE": 1.29}], "agreement": {"margin": 0.03, "all methods but RPBE": {"on_each_member's_sign": {"agree": 2, "disagree": 0}, "on_each_pair's_order": {"agree": 0, "disagree": 0, "too_close_to_tell": 1}}, "all methods": {"on_each_member's_sign": {"agree": 2, "disagree": 0}, "on_each_pair's_order": {"agree": 0, "disagree": 0, "too_close_to_tell": 1}}, "HSE06-D3(BJ) against r²SCAN+rVV10": {"on_each_member's_sign": {"agree": 2, "disagree": 0}, "on_each_pair's_order": {"agree": 0, "disagree": 0, "too_close_to_tell": 1}, "mean_difference": 0.1, "mean_absolute_difference_as_percent_of_the_mean_size": 7.2, "mean_absolute_difference_in_changes_between_members_as_percent_of_their_mean_size": null}, "rev-vdW-DF2 against r²SCAN+rVV10": {"on_each_member's_sign": {"agree": 2, "disagree": 0}, "on_each_pair's_order": {"agree": 0, "disagree": 0, "too_close_to_tell": 1}, "mean_difference": -0.185, "mean_absolute_difference_as_percent_of_the_mean_size": 13.3, "mean_absolute_difference_in_changes_between_members_as_percent_of_their_mean_size": null}, "RPBE against r²SCAN+rVV10": {"on_each_member's_sign": {"agree": 2, "disagree": 0}, "on_each_pair's_order": {"agree": 0, "disagree": 0, "too_close_to_tell": 1}, "mean_difference": -0.21, "mean_absolute_difference_as_percent_of_the_mean_size": 15.1, "mean_absolute_difference_in_changes_between_members_as_percent_of_their_mean_size": null}}}, {"quantity": "the reaction energy, in eV", "methods_and_checks": ["Plane-wave PAW DFT on slabs in the DFT code, with no zero-point terms. A learned potential proposed the structures, r²SCAN+rVV10 converged them, and any other method is a single point on those. This sort of step missed our check against measurements. Against a barrier that we estimated from the measured lifetime of SiH₃ on Si(001) and an assumed prefactor, with zero-point terms added and the lowest of our mechanisms, r²SCAN+rVV10 was 0.34 eV too low (36% of its size). On the same structures the error was 0.34 eV (37%) in HSE06-D3(BJ), 0.53 eV (56%) in rev-vdW-DF2, 0.40 eV (43%) in RPBE. RPBE has no dispersion term, so can put a state that dispersion binds, as it does a large adsorbed molecule, far too high. The methods' agreement is therefore also counted without it."], "members": [{"member": "Si", "note": "Its own record lists a doubt.", "r²SCAN+rVV10": 0.17, "HSE06-D3(BJ)": 0.32, "rev-vdW-DF2": 0.02, "RPBE": -0.06}, {"member": "Si₀.₅Ge₀.₅", "note": "Its own record lists a doubt.", "r²SCAN+rVV10": 0.21, "HSE06-D3(BJ)": 0.46, "rev-vdW-DF2": 0.48, "RPBE": 0.36}], "agreement": {"margin": 0.03, "all methods but RPBE": {"on_each_member's_sign": {"agree": 1, "disagree": 0, "too_close_to_tell": 1}, "on_each_pair's_order": {"agree": 1, "disagree": 0}}, "all methods": {"on_each_member's_sign": {"agree": 1, "disagree": 1}, "on_each_pair's_order": {"agree": 1, "disagree": 0}}, "HSE06-D3(BJ) against r²SCAN+rVV10": {"on_each_member's_sign": {"agree": 2, "disagree": 0}, "on_each_pair's_order": {"agree": 1, "disagree": 0}, "mean_difference": 0.2, "mean_absolute_difference_as_percent_of_the_mean_size": 105.3, "mean_absolute_difference_in_changes_between_members_as_percent_of_their_mean_size": 250.0}, "rev-vdW-DF2 against r²SCAN+rVV10": {"on_each_member's_sign": {"agree": 1, "disagree": 0, "too_close_to_tell": 1}, "on_each_pair's_order": {"agree": 1, "disagree": 0}, "mean_difference": 0.06, "mean_absolute_difference_as_percent_of_the_mean_size": 110.5, "mean_absolute_difference_in_changes_between_members_as_percent_of_their_mean_size": 1050.0}, "RPBE against r²SCAN+rVV10": {"on_each_member's_sign": {"agree": 1, "disagree": 1}, "on_each_pair's_order": {"agree": 1, "disagree": 0}, "mean_difference": -0.04, "mean_absolute_difference_as_percent_of_the_mean_size": 100.0, "mean_absolute_difference_in_changes_between_members_as_percent_of_their_mean_size": 950.0}}}]}